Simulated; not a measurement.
{"formula": "La3Cu2In7", "space_group": "Cmmm", "property": "Bader charges", "method": {"name": "r²SCAN, with Bader's analysis of the density", "program": "our DFT code", "known_error": "In our tests on over 100 crystals, our DFT code's and VASP's mean charges of an element differed by 0.01 e in the median, and by about 0.3 e at most, in perchlorates, where our DFT code's match a calculation with all the electrons."}, "notes": ["Sites are numbered by element in the order of the structure's list, and are given only where an element's atoms differ by 0.05 e or more.", "A Bader charge is not an oxidation state: in a salt it's usually smaller, and in an alloy it also counts how the atoms share the space.", "Our own script averages the atoms' charges, and gives any maximum of the density on a bond between two like atoms of a non-metal or metalloid to those atoms.", "Electrons between the atoms, as in an electride, count as an atom's unless the density has a maximum there."], "structure": {"cell": {"a": 4.631, "b": 28.56, "c": 4.601}, "sites": [["La", "2a", 0, 0, 0], ["La", "4j", 0, 0.3168, 0.5], ["Cu", "4i", 0, 0.1322, 0], ["In", "2c", 0.5, 0, 0.5], ["In", "4i", 0, 0.2218, 0], ["In", "4i", 0, 0.4129, 0], ["In", "4j", 0, 0.0869, 0.5]], "relaxed_in": "r²SCAN", "starting_structure": "a calculated one from the Alexandria database"}, "values": {"mean_charges_e": {"La": 1.4, "Cu": -0.58, "In": -0.43}, "charges_of_unlike_sites_e": {"La1": 1.23, "La2": 1.48, "In1": -0.44, "In2": -0.78, "In3": -0.27, "In4": -0.25}, "mean_basin_volumes_Å3": {"La": 24.8, "Cu": 18.9, "In": 27.5}}, "ground_state": {"method": "r²SCAN", "program": "our DFT code", "energy_above_hull_meV_per_atom": 28, "magnetic_order": "none"}, "notes_on_the_results": {"notes": ["The remaining notes are on the crystal's structure and ground state.", "The crystal's relaxation began in space group P2/m with 12 atoms in the primitive cell, and ended within 0.03 Å of the higher symmetry of space group Cmmm."]}, "run_times": {"this_property": ["Our DFT code, r²SCAN single point with Bader charges (12 atoms, 324 k-points): 21 s on 16 vCPUs (AMD EPYC)."]}}